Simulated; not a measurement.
{"formula": "TbRh3B2", "space_group": "P6/mmm", "property": "plasma frequency and Fermi velocity", "method": {"name": "r²SCAN", "program": "Our DFT code and BoltzTraP2 26.3.1", "known_error": "In our tests on 28 metals, its plasma frequencies missed the measured ones by 13% in the median and were mostly too high, most of all in the magnets Fe and FeSn, at 1.7 and 2.6 times the measured."}, "notes": ["BoltzTraP2 interpolated the bands from 1342 irreducible k-points. The sums over the Fermi surface are at 300 K, without spin–orbit coupling. The plasma frequency is Drude's, unscreened. All electrons are taken to have one mean free path λ, which isn't calculated. Correlations that make electrons heavier are left out.", "The remaining notes are on the crystal's structure and ground state.", "Tb is calculated as trivalent, with its 4f electrons held in the core, so their moment and levels are left out. Its PAW file is pslibrary's, regenerated with an added f projector that was set by agreement with VASP."], "structure": {"cell": {"a": 5.394, "c": 3.114}, "sites": [["Tb", "1a", 0, 0, 0], ["Rh", "3g", 0.5, 0, 0.5], ["B", "2c", "1/3", "2/3", 0]], "relaxed_in": "r²SCAN", "starting_structure": "a calculated one from the Materials Project"}, "values": {"plasma_frequency_eV": 4.96, "rms_fermi_velocity_1e5_m_per_s": 5.88, "resistivity_times_mean_free_path_1e-16_ohm_m2": 12.4, "lowest_plasma_frequency_eV": 3.02, "highest_plasma_frequency_eV": 7.47, "resistivity_times_mean_free_path_along_best_axis_1e-16_ohm_m2": 5.83, "resistivity_times_mean_free_path_along_worst_axis_1e-16_ohm_m2": 28.1}, "ground_state": {"method": "r²SCAN", "program": "our DFT code", "energy_above_hull_meV_per_atom": 0, "magnetic_order_without_4f_moments": "none"}, "notes_on_the_results": {"notes": ["The plasma frequency is 3.02 eV in the ab plane and 7.47 along c, with a root mean square of 4.96. On their own k-mesh, these sums have 0.36 states per eV and atom at the Fermi level.", "The resistivity times λ is 28.1 × 10⁻¹⁶ Ω m² in the ab plane and 5.83 along c, with a harmonic mean of 12.4."]}, "run_times": {"this_property": ["Our DFT code, r²SCAN single point with band energies, 5 runs (6 atoms, 832 k-points): from 9 s (bands at 96 k-points) to 21 s (bands at 320 k-points) on 4 vCPUs (AMD EPYC), summing to 77 s.", "Our DFT code, r²SCAN single point with band energies, 2 runs (6 atoms, 832 k-points): 8 s (bands at 495 k-points) and 8 s (bands at 1,342 k-points) on 16 vCPUs (AMD EPYC).", "BoltzTraP2, band interpolation and Boltzmann transport, 4 runs (6 atoms, 5 bands): from 10 s (209 irreducible k-points) to 24 s (1,342 irreducible k-points) on 4 vCPUs (AMD EPYC), summing to 60 s.", "Together these used 13 vCPU-minutes."]}}